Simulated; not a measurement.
{"formula": "Ag2RuBr4F2", "space_group": "C2/m", "property": "magnetic ground state among collinear orders", "method": {"name": "r²SCAN+rVV10", "program": "dft", "known_error": "On insulators without a U in our tests, it told rightly whether a magnet has a net moment or is an antiferromagnet in 124 of 135, missed measured ordered moments by 0.4 μB on average, and gave an order to 9 of 22 that really have none. Its competing phases and elements may have used any of our builds. Put on one zero, their energies agreed within 0.13 meV per atom in nine of ten, but about one magnetic run in fifty ended in another state."}, "notes": ["The moments are spins alone, and a site's is that within a sphere whose radius is about 0.4 of its atom's shortest bond. That holds only a third to three quarters of a 4d or 5d ion's spin.", "Without a U, the gap in r²SCAN+rVV10 of a compound with moments on an open d shell can be several times too narrow."], "caution": "Some of these results are doubtful; see the notes after them.", "structure": {"cell": {"a": 9.799, "b": 7.372, "c": 5.397, "beta": 92.33}, "sites": [["Ag", "4i", 0.3629, 0, 1.129], ["Ru", "2a", 0, 0, 0], ["Br", "8j", 0.1239, 0.238, 0.2468], ["F", "4i", 0.1375, 0, 0.768]], "relaxed_in": "r²SCAN+rVV10", "starting_structure": "a calculated one from the Alexandria database"}, "values": {"magnetic_order": "antiferromagnetic", "kind_of_order_is_decided_in_this_method": true, "net_moment_μB_per_formula_unit": 0.0, "site_moments_μB": {"Ru": [1.08, -1.08], "F": [0.15, -0.15]}, "list_of_orders": [{"order": "the ground state's order (spins opposed in all of the Ru–Ru pairs at 5.40 Å and all at 6.14 Å)", "energy_meV_per_magnetic_atom": -18.2}, {"order": "spins opposed in none of the Ru–Ru pairs at 5.40 Å and all at 6.14 Å", "energy_meV_per_magnetic_atom": -14.7}, {"order": "spins opposed in all of the Ru–Ru pairs at 5.40 Å and half at 6.14 Å", "energy_meV_per_magnetic_atom": -13.4}, {"order": "spins opposed in all of the Ru–Ru pairs at 5.40 Å and none at 6.14 Å", "energy_meV_per_magnetic_atom": -7.8}, {"order": "parallel spins", "energy_meV_per_magnetic_atom": 0}]}, "ground_state": {"method": "r²SCAN+rVV10", "program": "dft", "energy_above_hull_meV_per_atom": 71}, "notes_on_the_results": {"notes": ["By their coarse meshes of k-points, the list's energies can be several meV off.", "The crystal's relaxation moved far from the starting structure.", "Spins are opposed in all of the Ru–Ru pairs at 5.40 Å and in all at 6.13 Å.", "This is the lowest state found from 11 collinear starts. The list's distances and energies, per Ru, are from rougher runs with fewer k-points, on the structure relaxed from parallel spins. With the two compared states relaxed and with the full k-points, this state lies 18.6 meV per Ru below parallel spins. The list leaves out further states, from −7.7 up.", "The ground state leaves out spin–orbit coupling, which is strong on Ru, and can change or remove the moments, and with them the order and any gap."]}}